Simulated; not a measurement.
{"formula": "Sr2GeSe2S2", "space_group": "Ama2", "property": "surface energy and band edges", "of": {"face": "(1 0 0)", "termination": "half a plane of Sr, with Se at 0.59 Å beneath it as cut"}, "method": {"name": "r²SCAN+rVV10 on a slab, with HSE06 for the band edges that are marked so", "program": "dft", "known_error": "In our tests on ten faces, ionisation energies were on average 0.4 eV off in HSE06 and 0.8 in r²SCAN, and up to 1.1 and 1.7 too low (MgO), and seven faces' affinities 0.3 and 0.4 eV off on average, and up to 0.9 and 1.2; the surface energy is untested."}, "notes": ["The band edges are the crystal's own, and leave out the face's states in the gap.", "The cut leaves half of one plane on each side, and a face that ends in a whole plane can have very different values.", "The cut breaks 10.7 Sr–Se (3.24 to 3.40 Å) and 5.4 Sr–S (2.94 to 3.11 Å) bonds per nm², for the two new faces together.", "The slab is bare and stoichiometric. A learned potential (PET-OMat) chose its cut and starting positions, from which r²SCAN+rVV10 relaxed it, with its middle held. A reconstruction may have been missed.", "The remaining notes are on the crystal's structure and ground state.", "The gap in r²SCAN+rVV10 is typically 20 to 30% too narrow, by our tests."], "values": {"surface_energy_J_per_m2": 0.62, "ionisation_energy_eV": 5.03, "electron_affinity_eV": 2.44, "ionisation_energy_hse06_eV": 5.35, "electron_affinity_hse06_eV": 2.14, "gap_at_face_eV": 2.42, "filled_surface_states_above_valence_top_eV": 0.17, "tensile_surface_stress_averaged_over_directions_N_per_m": 0.1, "outer_atoms_move_out_from_slab_middle_A": {"Sr": -0.38}}, "structure": {"cell": {"a": 10.034, "b": 10.278, "c": 7.245}, "sites": [["Sr", "4a", 0, 0, 0], ["Sr", "4b", 0.25, 0.1815, 0.4553], ["Ge", "4b", 0.25, 0.2818, 0.9604], ["Se", "8c", 0.0583, 0.2917, 0.1479], ["S", "4b", 0.25, 0.0867, 0.8275], ["S", "4b", 0.25, 0.4295, 0.7341]], "relaxed_in": "r²SCAN+rVV10", "starting_structure": "a calculated one, made by putting other elements into a structure from the Materials Project or the Crystallography Open Database and relaxing it with the learned potential PET-OMat", "slab": {"atoms": 84, "thickness_A": 30.1, "surface_cell": {"a": 7.24, "b": 10.28, "gamma": 90.0}}}, "ground_state": {"method": "r²SCAN+rVV10", "program": "dft", "energy_above_hull_meV_per_atom": 0, "magnetic_order": "none"}, "run_times": {"this_property": ["The learned potential PET-OMat, first guess at the structure, which DFT may not use (14 atoms): 10 s on 4 vCPUs (AMD EPYC).", "The learned potential PET-OMat, screening and relaxations of candidate slabs, 4 runs (at most 128 atoms): from 62 s (1 face) to 4.1 min (13 faces) on 16 vCPUs, summing to 8.1 min.", "r²SCAN+rVV10 relaxation in a fixed cell, 8 runs (6 k-points, cell with vacuum): from 29 s (28 atoms, 5 steps) to 98 s (84 atoms, 5 steps) on 16 vCPUs (AMD EPYC), summing to 7.1 min.", "r²SCAN+rVV10 single point, 10 runs (cell with vacuum): from 16 s (28 atoms, 6 k-points) to 55 s (84 atoms, 6 k-points) on 16 vCPUs (AMD EPYC), summing to 5.2 min.", "r²SCAN+rVV10 single point, 8 runs: from 15 s (14 atoms, 30 k-points) to 56 s (28 atoms, 6 k-points, cell with vacuum) on 4 vCPUs, summing to 4.8 min.", "r²SCAN+rVV10 single point with band energies, 4 runs (6 k-points, cell with vacuum): from 49 s (42 atoms, bands at 17 k-points) to 3.0 min (84 atoms, bands at 14 k-points) on 16 vCPUs (AMD EPYC), summing to 7.7 min.", "r²SCAN+rVV10 single point with band energies, 2 runs (14 atoms, bands at 1 k-point): 16 s (18 k-points) and 19 s (32 k-points) on 4 vCPUs (AMD EPYC).", "HSE06 single point with band energies (14 atoms, 32 k-points, bands at 1 k-point): 45 s on 16 vCPUs (AMD EPYC).", "HSE06 single point, 4 runs (cell with vacuum): from 57 s (28 atoms, 4 k-points) to 2.2 min (56 atoms, 4 k-points) on 16 vCPUs (AMD EPYC), summing to 5.2 min.", "Together these used 9.4 vCPU-hours.", "These runs were for 6 cuts of its faces together."]}}